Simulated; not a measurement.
{"formula": "Sr2Bi2O2S3", "space_group": "C2/m", "property": "point defect", "of": {"defect": "Sr on Bi's site"}, "method": {"name": "r²SCAN supercell at one k-point, searched from several starting structures in PBEsol, corrected for its size, and set against HSE06's band edges", "program": "VASP 6.6.1, with our DFT code for the band edges and the permittivity, and pydefect 0.10.1 for the correction"}, "notes": ["Charges from +1 to −1 were calculated, in a supercell of 54 atoms whose images lie 10.0 Å apart. There, at one mean-value k-point, away from Γ, VASP relaxed nine defect structures with PBEsol, and then, with r²SCAN, the best at each charge that the defect held. A relaxation stops, often at its first step in the second functional, once it is predicted to gain under 4 meV more in the first or 8 meV in the second, and that gain is counted. One that runs out of steps may have up to 50 meV left. The size correction (after Kumagai and Oba) uses a static permittivity of 12 to 109 by axis.", "Only the nearest neighbours are listed, so longer bonds may be left out.", "The remaining notes are on the crystal's structure and ground state.", "Without spin–orbit coupling, the gap in r²SCAN of a compound of Pb, Bi or Po can be far wider than the real one, as it is in PbTe and Bi₂Te₃.", "With spin–orbit coupling a gap in r²SCAN is usually too narrow, so it needn't be nearer the real one than the gap without."], "caution": "Some of these results are doubtful; see the notes after them.", "values": {"host_band_gap_eV": 2.08, "stable_charges": [0, -1], "transition_levels": [{"charges": "0/-1", "above_valence_band_eV": 0.01, "below_conduction_band_eV": 2.07, "kind": "shallow acceptor"}], "formation_energy_with_fermi_level_at_valence_band_top_eV": {"0": 1.8, "-1": 1.81}, "formation_energy_with_fermi_level_in_mid_gap_eV": 0.77, "growth_for_these_energies": {"favours_the_defect": "most", "chemical_potentials_from_elements_at_0_K_eV": {"Sr": -4.15, "Bi": 0.0}, "in_equilibrium_with": ["elemental Bi", "solid SrS from the Materials Project", "solid SrSO₄ from the Materials Project"]}, "opposite_growth": {"chemical_potentials_from_elements_at_0_K_eV": {"Sr": -4.2, "Bi": 0.0}, "in_equilibrium_with": ["elemental Bi", "solid Sr₄Bi₆S₁₃ (structure by analogy)", "solid SrSO₄ from the Materials Project"], "adds_to_formation_energy_eV": 0.04}}, "structure": {"cell": {"a": 13.143, "b": 3.981, "c": 9.514, "beta": 124.19}, "sites": [["Sr", "4i", 0.0981, 0, 0.3913], ["Bi", "4i", 0.3079, 0, 0.8642], ["O", "4i", 0.313, 0, 0.6509], ["S", "2a", 0, 0, 0], ["S", "4i", 0.3705, 0, 0.2865]], "relaxed_in": "r²SCAN", "starting_structure": "a calculated one, made by putting other elements into a structure from the Materials Project or the Crystallography Open Database and relaxing it with the learned potential PET-OMat"}, "ground_state": {"method": "r²SCAN", "program": "our DFT code", "energy_above_hull_meV_per_atom": 0, "magnetic_order": "none"}, "notes_on_the_results": {"notes": ["Aligned by the mean electrostatic potential, HSE06's valence-band top lies 0.25 eV below r²SCAN's, and its conduction-band bottom 0.04 eV above r²SCAN's, whose gap is 1.78 eV with the supercell's settings. These values leave out spin–orbit coupling, which narrows the ground state's gap by 0.47 eV. Unless it is said below, a deep level stays put while those edges move, so its depth changes by that edge's shift.", "The level (0/−1) is shallow: no deeper state of its hole was found by a search that began in PBEsol, and a hydrogen-like model with a calculated band mass of 0.56 free-electron masses binds it by under 0.01 eV.", "At a charge of −1, it has 1 O at 2.29 Å and 4 S at 2.95 Å, where Bi had 1 O at 2.07 Å and 4 S at 2.78 to 2.89 Å.", "With the Fermi level at the valence-band top, the formation energy is 3.15 eV at a charge of +1. By these runs that charge is never stable, and in a larger cell the defect may not keep it.", "O₂ is taken as no richer than at 1000 K and 1 bar, and all else is at 0 K. With the Fermi level less than 0.27 eV below the conduction-band bottom its energy is below zero, so it would form until it had pushed the Fermi level back."], "on_the_method": {"known_error": "This sort of defect wasn't checked systematically, but donors' levels deeper than 0.1 eV were 0.4 eV from measured ones on average, and anion vacancies' 0.6 eV; formation energies were 0.5 eV off for Schottky and Frenkel pairs, nearly all in halides, and a like calculation of neutral oxygen vacancies was 0.8 eV off."}}, "run_times": {"this_property": ["Our DFT code, r²SCAN single point (9 atoms, 48 k-points): 7 s on 4 vCPUs (AMD EPYC).", "Our DFT code, HSE06 single point with band energies (9 atoms, 54 k-points, bands at 4 k-points): 1.7 min on 16 vCPUs (Intel Xeon).", "Our DFT code, r²SCAN single point with band energies (9 atoms, 108 k-points, bands at 4 k-points): 9 s on 4 vCPUs (Intel Xeon 6975P-C).", "Our DFT code, r²SCAN DFPT Γ-point phonons, permittivity and Born charges with their ground state (9 atoms, 81 k-points, further k-points of its own for the field's response): 54 s on 16 vCPUs (AMD EPYC).", "Our DFT code, r²SCAN DFPT Γ-point phonons with their ground state (9 atoms, 300 k-points): 41 s on 16 vCPUs (AMD EPYC).", "pydefect, finite-size charge corrections, 12 runs: 2 to 3 s each on 4 vCPUs, summing to 26 s.", "Its runs, timed or not, include those on the perfect crystal, and any on an element, but not those behind its hull of competing phases."]}}